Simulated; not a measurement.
{"series": "On β-Si₃N₄(0001) with 6.0 F and 6.0 NH per nm², a reagent hands one acac to one Si atom, and leaves with one of the surface's halogen atoms", "what_changes": "the reagent", "about": "These values are gathered from the members' own records, and the series may have further members that aren't given here. A pair of members is compared in the methods that have both. The methods disagree on it if two put it in opposite orders, each by more than any stated margin, and it's otherwise too close to tell if one is within that margin. Signs are counted likewise. A percentage is null where the mean size is within the margin. Agreement between methods doesn't show that they're right.", "quantities": [{"quantity": "the barrier from the lowest earlier minimum on the surface to the saddle, in eV", "methods_and_checks": [{"for": ["Hacac"], "about": "A model of a step in thermal atomic layer etching. Materials and reagents are varied systematically, so this pair needn't be a known or workable etch. A star marks what is bound to the surface. Each gas is the one written molecule, though some would condense or form dimers, as those of Al and Ga do strongly. Plane-wave PAW DFT on slabs in the DFT code, with no zero-point terms. A learned potential proposed the structures, r²SCAN+rVV10 converged them, and any other method is a single point on those. This sort missed our check against the temperatures at which chlorosilanes begin to exchange Cl for F on fluoride powders, which tests only an order. Over 14 cases, the path's highest point over the free reagent in r²SCAN+rVV10 put 16 of 22 like pairs (73%) in the measured order, where the mark was 75% and chance gives 50%. No other reagent or sort of surface was tested. Si(CH₃)₄, which doesn't react, lay above SiCl₄ on 5 of the 5 fluorides that have both values, where the mark was 5 of 6. No single step's measured barrier was found. RPBE has no dispersion term, so can put a state that dispersion binds, as it does a large adsorbed molecule, far too high. The methods' agreement is therefore also counted without it. A value “on a cluster” is a hybrid's on the slab, corrected to the named method on a cluster that is cut from it, and so isn't independent of that hybrid's. A search with twice the effort and another seed led DFT to a highest saddle or a product over 0.1 eV lower in 8 of 28 repeated cases (by up to 1.19 eV), and to another sort of outcome in 3. On bare oxides alone, it found a lower one in 4 of 7. "}, {"for": ["Sn(acac)₂"], "about": "A model of a step in thermal atomic layer etching. Materials and reagents are varied systematically, so this pair needn't be a known or workable etch. A star marks what is bound to the surface. Each gas is the one written molecule, though some would condense or form dimers, as those of Al and Ga do strongly. Plane-wave PAW DFT on slabs in the DFT code, with no zero-point terms. A learned potential proposed the structures, r²SCAN+rVV10 converged them, and any other method is a single point on those. This sort missed our check against the temperatures at which chlorosilanes begin to exchange Cl for F on fluoride powders, which tests only an order. Over 14 cases, the path's highest point over the free reagent in r²SCAN+rVV10 put 16 of 22 like pairs (73%) in the measured order, where the mark was 75% and chance gives 50%. No other reagent or sort of surface was tested. Si(CH₃)₄, which doesn't react, lay above SiCl₄ on 5 of the 5 fluorides that have both values, where the mark was 5 of 6. No single step's measured barrier was found. RPBE has no dispersion term, so can put a state that dispersion binds, as it does a large adsorbed molecule, far too high. The methods' agreement is therefore also counted without it. A search with twice the effort and another seed led DFT to a highest saddle or a product over 0.1 eV lower in 8 of 28 repeated cases (by up to 1.19 eV), and to another sort of outcome in 3. On bare oxides alone, it found a lower one in 4 of 7. "}], "members": [{"member": "Hacac", "note": "F* + Hacac → acac* + HF. acac is acetylacetonate. H goes to a terminal F of the same Si atom. Its own record lists a doubt.", "r²SCAN+rVV10": 2.08, "CCSD(T) on a cluster": 2.28, "HSE06-D3(BJ)": 2.14, "rev-vdW-DF2": 1.98, "RPBE": 2.34, "ωB97M-V": 2.13}, {"member": "Sn(acac)₂", "note": "F* + Sn(acac)₂ → acac* + SnF(acac). acac is acetylacetonate. Sn goes to a terminal F of the same Si atom. A learned potential found a lower route with no saddle. In r²SCAN+rVV10 another proposed path, which wasn't followed, has a saddle 1.6 eV lower. Its own record lists a doubt.", "r²SCAN+rVV10": 2.06, "HSE06-D3(BJ)": 2.1, "rev-vdW-DF2": 2.01, "RPBE": 2.82, "ωB97M-V": 1.91}], "agreement": {"margin": 0.03, "all methods but CCSD(T) on a cluster and RPBE": {"on_each_member's_sign": {"agree": 2, "disagree": 0}, "on_each_pair's_order": {"agree": 0, "disagree": 0, "too_close_to_tell": 1}}, "all methods": {"on_each_member's_sign": {"agree": 2, "disagree": 0}, "on_each_pair's_order": {"agree": 0, "disagree": 1}}, "HSE06-D3(BJ) against r²SCAN+rVV10": {"on_each_member's_sign": {"agree": 2, "disagree": 0}, "on_each_pair's_order": {"agree": 0, "disagree": 0, "too_close_to_tell": 1}, "mean_difference": 0.05, "mean_absolute_difference_as_percent_of_the_mean_size": 2.4, "mean_absolute_difference_in_changes_between_members_as_percent_of_their_mean_size": null}, "rev-vdW-DF2 against r²SCAN+rVV10": {"on_each_member's_sign": {"agree": 2, "disagree": 0}, "on_each_pair's_order": {"agree": 0, "disagree": 0, "too_close_to_tell": 1}, "mean_difference": -0.075, "mean_absolute_difference_as_percent_of_the_mean_size": 3.6, "mean_absolute_difference_in_changes_between_members_as_percent_of_their_mean_size": null}, "ωB97M-V against r²SCAN+rVV10": {"on_each_member's_sign": {"agree": 2, "disagree": 0}, "on_each_pair's_order": {"agree": 0, "disagree": 0, "too_close_to_tell": 1}, "mean_difference": -0.05, "mean_absolute_difference_as_percent_of_the_mean_size": 4.8, "mean_absolute_difference_in_changes_between_members_as_percent_of_their_mean_size": null}, "RPBE against r²SCAN+rVV10": {"on_each_member's_sign": {"agree": 2, "disagree": 0}, "on_each_pair's_order": {"agree": 0, "disagree": 0, "too_close_to_tell": 1}, "mean_difference": 0.51, "mean_absolute_difference_as_percent_of_the_mean_size": 24.6, "mean_absolute_difference_in_changes_between_members_as_percent_of_their_mean_size": null}}}, {"quantity": "the largest rise on the whole way from the reactants to the products, any desorption included, in eV", "methods_and_checks": [{"for": ["Hacac"], "about": "A model of a step in thermal atomic layer etching. Materials and reagents are varied systematically, so this pair needn't be a known or workable etch. A star marks what is bound to the surface. Each gas is the one written molecule, though some would condense or form dimers, as those of Al and Ga do strongly. Plane-wave PAW DFT on slabs in the DFT code, with no zero-point terms. A learned potential proposed the structures, r²SCAN+rVV10 converged them, and any other method is a single point on those. This sort missed our check against the temperatures at which chlorosilanes begin to exchange Cl for F on fluoride powders, which tests only an order. Over 14 cases, the path's highest point over the free reagent in r²SCAN+rVV10 put 16 of 22 like pairs (73%) in the measured order, where the mark was 75% and chance gives 50%. No other reagent or sort of surface was tested. Si(CH₃)₄, which doesn't react, lay above SiCl₄ on 5 of the 5 fluorides that have both values, where the mark was 5 of 6. No single step's measured barrier was found. RPBE has no dispersion term, so can put a state that dispersion binds, as it does a large adsorbed molecule, far too high. The methods' agreement is therefore also counted without it. A value “on a cluster” is a hybrid's on the slab, corrected to the named method on a cluster that is cut from it, and so isn't independent of that hybrid's. A search with twice the effort and another seed led DFT to a highest saddle or a product over 0.1 eV lower in 8 of 28 repeated cases (by up to 1.19 eV), and to another sort of outcome in 3. On bare oxides alone, it found a lower one in 4 of 7. "}, {"for": ["Sn(acac)₂"], "about": "A model of a step in thermal atomic layer etching. Materials and reagents are varied systematically, so this pair needn't be a known or workable etch. A star marks what is bound to the surface. Each gas is the one written molecule, though some would condense or form dimers, as those of Al and Ga do strongly. Plane-wave PAW DFT on slabs in the DFT code, with no zero-point terms. A learned potential proposed the structures, r²SCAN+rVV10 converged them, and any other method is a single point on those. This sort missed our check against the temperatures at which chlorosilanes begin to exchange Cl for F on fluoride powders, which tests only an order. Over 14 cases, the path's highest point over the free reagent in r²SCAN+rVV10 put 16 of 22 like pairs (73%) in the measured order, where the mark was 75% and chance gives 50%. No other reagent or sort of surface was tested. Si(CH₃)₄, which doesn't react, lay above SiCl₄ on 5 of the 5 fluorides that have both values, where the mark was 5 of 6. No single step's measured barrier was found. RPBE has no dispersion term, so can put a state that dispersion binds, as it does a large adsorbed molecule, far too high. The methods' agreement is therefore also counted without it. A search with twice the effort and another seed led DFT to a highest saddle or a product over 0.1 eV lower in 8 of 28 repeated cases (by up to 1.19 eV), and to another sort of outcome in 3. On bare oxides alone, it found a lower one in 4 of 7. "}], "members": [{"member": "Hacac", "note": "F* + Hacac → acac* + HF. acac is acetylacetonate. H goes to a terminal F of the same Si atom. Its own record lists a doubt.", "r²SCAN+rVV10": 2.08, "CCSD(T) on a cluster": 2.28, "HSE06-D3(BJ)": 2.14, "rev-vdW-DF2": 1.98, "RPBE": 2.59, "ωB97M-V": 2.13}, {"member": "Sn(acac)₂", "note": "F* + Sn(acac)₂ → acac* + SnF(acac). acac is acetylacetonate. Sn goes to a terminal F of the same Si atom. A learned potential found a lower route with no saddle. In r²SCAN+rVV10 another proposed path, which wasn't followed, has a saddle 1.6 eV lower. Its own record lists a doubt.", "r²SCAN+rVV10": 2.06, "HSE06-D3(BJ)": 2.1, "rev-vdW-DF2": 2.01, "RPBE": 3.26, "ωB97M-V": 1.91}], "agreement": {"margin": 0.03, "all methods but CCSD(T) on a cluster and RPBE": {"on_each_member's_sign": {"agree": 2, "disagree": 0}, "on_each_pair's_order": {"agree": 0, "disagree": 0, "too_close_to_tell": 1}}, "all methods": {"on_each_member's_sign": {"agree": 2, "disagree": 0}, "on_each_pair's_order": {"agree": 0, "disagree": 1}}, "HSE06-D3(BJ) against r²SCAN+rVV10": {"on_each_member's_sign": {"agree": 2, "disagree": 0}, "on_each_pair's_order": {"agree": 0, "disagree": 0, "too_close_to_tell": 1}, "mean_difference": 0.05, "mean_absolute_difference_as_percent_of_the_mean_size": 2.4, "mean_absolute_difference_in_changes_between_members_as_percent_of_their_mean_size": null}, "rev-vdW-DF2 against r²SCAN+rVV10": {"on_each_member's_sign": {"agree": 2, "disagree": 0}, "on_each_pair's_order": {"agree": 0, "disagree": 0, "too_close_to_tell": 1}, "mean_difference": -0.075, "mean_absolute_difference_as_percent_of_the_mean_size": 3.6, "mean_absolute_difference_in_changes_between_members_as_percent_of_their_mean_size": null}, "ωB97M-V against r²SCAN+rVV10": {"on_each_member's_sign": {"agree": 2, "disagree": 0}, "on_each_pair's_order": {"agree": 0, "disagree": 0, "too_close_to_tell": 1}, "mean_difference": -0.05, "mean_absolute_difference_as_percent_of_the_mean_size": 4.8, "mean_absolute_difference_in_changes_between_members_as_percent_of_their_mean_size": null}, "RPBE against r²SCAN+rVV10": {"on_each_member's_sign": {"agree": 2, "disagree": 0}, "on_each_pair's_order": {"agree": 0, "disagree": 0, "too_close_to_tell": 1}, "mean_difference": 0.855, "mean_absolute_difference_as_percent_of_the_mean_size": 41.3, "mean_absolute_difference_in_changes_between_members_as_percent_of_their_mean_size": null}}}, {"quantity": "the saddle's energy from the gas, in eV", "methods_and_checks": [{"for": ["Hacac"], "about": "A model of a step in thermal atomic layer etching. Materials and reagents are varied systematically, so this pair needn't be a known or workable etch. A star marks what is bound to the surface. Each gas is the one written molecule, though some would condense or form dimers, as those of Al and Ga do strongly. Plane-wave PAW DFT on slabs in the DFT code, with no zero-point terms. A learned potential proposed the structures, r²SCAN+rVV10 converged them, and any other method is a single point on those. This sort missed our check against the temperatures at which chlorosilanes begin to exchange Cl for F on fluoride powders, which tests only an order. Over 14 cases, the path's highest point over the free reagent in r²SCAN+rVV10 put 16 of 22 like pairs (73%) in the measured order, where the mark was 75% and chance gives 50%. No other reagent or sort of surface was tested. Si(CH₃)₄, which doesn't react, lay above SiCl₄ on 5 of the 5 fluorides that have both values, where the mark was 5 of 6. No single step's measured barrier was found. RPBE has no dispersion term, so can put a state that dispersion binds, as it does a large adsorbed molecule, far too high. The methods' agreement is therefore also counted without it. A value “on a cluster” is a hybrid's on the slab, corrected to the named method on a cluster that is cut from it, and so isn't independent of that hybrid's. A search with twice the effort and another seed led DFT to a highest saddle or a product over 0.1 eV lower in 8 of 28 repeated cases (by up to 1.19 eV), and to another sort of outcome in 3. On bare oxides alone, it found a lower one in 4 of 7. "}, {"for": ["Sn(acac)₂"], "about": "A model of a step in thermal atomic layer etching. Materials and reagents are varied systematically, so this pair needn't be a known or workable etch. A star marks what is bound to the surface. Each gas is the one written molecule, though some would condense or form dimers, as those of Al and Ga do strongly. Plane-wave PAW DFT on slabs in the DFT code, with no zero-point terms. A learned potential proposed the structures, r²SCAN+rVV10 converged them, and any other method is a single point on those. This sort missed our check against the temperatures at which chlorosilanes begin to exchange Cl for F on fluoride powders, which tests only an order. Over 14 cases, the path's highest point over the free reagent in r²SCAN+rVV10 put 16 of 22 like pairs (73%) in the measured order, where the mark was 75% and chance gives 50%. No other reagent or sort of surface was tested. Si(CH₃)₄, which doesn't react, lay above SiCl₄ on 5 of the 5 fluorides that have both values, where the mark was 5 of 6. No single step's measured barrier was found. RPBE has no dispersion term, so can put a state that dispersion binds, as it does a large adsorbed molecule, far too high. The methods' agreement is therefore also counted without it. A search with twice the effort and another seed led DFT to a highest saddle or a product over 0.1 eV lower in 8 of 28 repeated cases (by up to 1.19 eV), and to another sort of outcome in 3. On bare oxides alone, it found a lower one in 4 of 7. "}], "members": [{"member": "Hacac", "note": "F* + Hacac → acac* + HF. acac is acetylacetonate. H goes to a terminal F of the same Si atom. Its own record lists a doubt.", "r²SCAN+rVV10": 1.46, "CCSD(T) on a cluster": 1.63, "HSE06-D3(BJ)": 1.56, "rev-vdW-DF2": 1.49, "RPBE": 2.59, "ωB97M-V": 1.48}, {"member": "Sn(acac)₂", "note": "F* + Sn(acac)₂ → acac* + SnF(acac). acac is acetylacetonate. Sn goes to a terminal F of the same Si atom. A learned potential found a lower route with no saddle. In r²SCAN+rVV10 another proposed path, which wasn't followed, has a saddle 1.6 eV lower. Its own record lists a doubt.", "r²SCAN+rVV10": 1.33, "HSE06-D3(BJ)": 1.29, "rev-vdW-DF2": 1.42, "RPBE": 3.26, "ωB97M-V": 1.12}], "agreement": {"margin": 0.03, "all methods but CCSD(T) on a cluster and RPBE": {"on_each_member's_sign": {"agree": 2, "disagree": 0}, "on_each_pair's_order": {"agree": 1, "disagree": 0}}, "all methods": {"on_each_member's_sign": {"agree": 2, "disagree": 0}, "on_each_pair's_order": {"agree": 0, "disagree": 1}}, "HSE06-D3(BJ) against r²SCAN+rVV10": {"on_each_member's_sign": {"agree": 2, "disagree": 0}, "on_each_pair's_order": {"agree": 1, "disagree": 0}, "mean_difference": 0.03, "mean_absolute_difference_as_percent_of_the_mean_size": 5.0, "mean_absolute_difference_in_changes_between_members_as_percent_of_their_mean_size": 107.7}, "rev-vdW-DF2 against r²SCAN+rVV10": {"on_each_member's_sign": {"agree": 2, "disagree": 0}, "on_each_pair's_order": {"agree": 1, "disagree": 0}, "mean_difference": 0.06, "mean_absolute_difference_as_percent_of_the_mean_size": 4.3, "mean_absolute_difference_in_changes_between_members_as_percent_of_their_mean_size": 46.2}, "ωB97M-V against r²SCAN+rVV10": {"on_each_member's_sign": {"agree": 2, "disagree": 0}, "on_each_pair's_order": {"agree": 1, "disagree": 0}, "mean_difference": -0.095, "mean_absolute_difference_as_percent_of_the_mean_size": 8.2, "mean_absolute_difference_in_changes_between_members_as_percent_of_their_mean_size": 176.9}, "RPBE against r²SCAN+rVV10": {"on_each_member's_sign": {"agree": 2, "disagree": 0}, "on_each_pair's_order": {"agree": 0, "disagree": 1}, "mean_difference": 1.53, "mean_absolute_difference_as_percent_of_the_mean_size": 109.7, "mean_absolute_difference_in_changes_between_members_as_percent_of_their_mean_size": 615.4}}}, {"quantity": "the adsorption energy, in eV", "methods_and_checks": [{"for": ["Hacac"], "about": "A model of a step in thermal atomic layer etching. Materials and reagents are varied systematically, so this pair needn't be a known or workable etch. A star marks what is bound to the surface. Each gas is the one written molecule, though some would condense or form dimers, as those of Al and Ga do strongly. Plane-wave PAW DFT on slabs in the DFT code, with no zero-point terms. A learned potential proposed the structures, r²SCAN+rVV10 converged them, and any other method is a single point on those. This sort missed our check against the temperatures at which chlorosilanes begin to exchange Cl for F on fluoride powders, which tests only an order. Over 14 cases, the path's highest point over the free reagent in r²SCAN+rVV10 put 16 of 22 like pairs (73%) in the measured order, where the mark was 75% and chance gives 50%. No other reagent or sort of surface was tested. Si(CH₃)₄, which doesn't react, lay above SiCl₄ on 5 of the 5 fluorides that have both values, where the mark was 5 of 6. No single step's measured barrier was found. RPBE has no dispersion term, so can put a state that dispersion binds, as it does a large adsorbed molecule, far too high. The methods' agreement is therefore also counted without it. A value “on a cluster” is a hybrid's on the slab, corrected to the named method on a cluster that is cut from it, and so isn't independent of that hybrid's. A search with twice the effort and another seed led DFT to a highest saddle or a product over 0.1 eV lower in 8 of 28 repeated cases (by up to 1.19 eV), and to another sort of outcome in 3. On bare oxides alone, it found a lower one in 4 of 7. "}, {"for": ["Sn(acac)₂"], "about": "A model of a step in thermal atomic layer etching. Materials and reagents are varied systematically, so this pair needn't be a known or workable etch. A star marks what is bound to the surface. Each gas is the one written molecule, though some would condense or form dimers, as those of Al and Ga do strongly. Plane-wave PAW DFT on slabs in the DFT code, with no zero-point terms. A learned potential proposed the structures, r²SCAN+rVV10 converged them, and any other method is a single point on those. This sort missed our check against the temperatures at which chlorosilanes begin to exchange Cl for F on fluoride powders, which tests only an order. Over 14 cases, the path's highest point over the free reagent in r²SCAN+rVV10 put 16 of 22 like pairs (73%) in the measured order, where the mark was 75% and chance gives 50%. No other reagent or sort of surface was tested. Si(CH₃)₄, which doesn't react, lay above SiCl₄ on 5 of the 5 fluorides that have both values, where the mark was 5 of 6. No single step's measured barrier was found. RPBE has no dispersion term, so can put a state that dispersion binds, as it does a large adsorbed molecule, far too high. The methods' agreement is therefore also counted without it. A search with twice the effort and another seed led DFT to a highest saddle or a product over 0.1 eV lower in 8 of 28 repeated cases (by up to 1.19 eV), and to another sort of outcome in 3. On bare oxides alone, it found a lower one in 4 of 7. "}], "members": [{"member": "Hacac", "note": "F* + Hacac → acac* + HF. acac is acetylacetonate. Its own record lists a doubt.", "r²SCAN+rVV10": -0.62, "CCSD(T) on a cluster": -0.65, "HSE06-D3(BJ)": -0.58, "rev-vdW-DF2": -0.49, "RPBE": 0.25, "ωB97M-V": -0.65}, {"member": "Sn(acac)₂", "note": "F* + Sn(acac)₂ → acac* + SnF(acac). acac is acetylacetonate. Its own record lists a doubt.", "r²SCAN+rVV10": -0.73, "HSE06-D3(BJ)": -0.81, "rev-vdW-DF2": -0.6, "RPBE": 0.44, "ωB97M-V": -0.79}], "agreement": {"margin": 0.03, "all methods but CCSD(T) on a cluster and RPBE": {"on_each_member's_sign": {"agree": 2, "disagree": 0}, "on_each_pair's_order": {"agree": 1, "disagree": 0}}, "all methods": {"on_each_member's_sign": {"agree": 0, "disagree": 2}, "on_each_pair's_order": {"agree": 0, "disagree": 1}}, "HSE06-D3(BJ) against r²SCAN+rVV10": {"on_each_member's_sign": {"agree": 2, "disagree": 0}, "on_each_pair's_order": {"agree": 1, "disagree": 0}, "mean_difference": -0.02, "mean_absolute_difference_as_percent_of_the_mean_size": 8.9, "mean_absolute_difference_in_changes_between_members_as_percent_of_their_mean_size": 109.1}, "rev-vdW-DF2 against r²SCAN+rVV10": {"on_each_member's_sign": {"agree": 2, "disagree": 0}, "on_each_pair's_order": {"agree": 1, "disagree": 0}, "mean_difference": 0.13, "mean_absolute_difference_as_percent_of_the_mean_size": 19.3, "mean_absolute_difference_in_changes_between_members_as_percent_of_their_mean_size": 0.0}, "ωB97M-V against r²SCAN+rVV10": {"on_each_member's_sign": {"agree": 2, "disagree": 0}, "on_each_pair's_order": {"agree": 1, "disagree": 0}, "mean_difference": -0.045, "mean_absolute_difference_as_percent_of_the_mean_size": 6.7, "mean_absolute_difference_in_changes_between_members_as_percent_of_their_mean_size": 27.3}, "RPBE against r²SCAN+rVV10": {"on_each_member's_sign": {"agree": 0, "disagree": 2}, "on_each_pair's_order": {"agree": 0, "disagree": 1}, "mean_difference": 1.02, "mean_absolute_difference_as_percent_of_the_mean_size": 151.1, "mean_absolute_difference_in_changes_between_members_as_percent_of_their_mean_size": 272.7}}}, {"quantity": "the reaction energy, in eV", "methods_and_checks": [{"for": ["Hacac"], "about": "A model of a step in thermal atomic layer etching. Materials and reagents are varied systematically, so this pair needn't be a known or workable etch. A star marks what is bound to the surface. Each gas is the one written molecule, though some would condense or form dimers, as those of Al and Ga do strongly. Plane-wave PAW DFT on slabs in the DFT code, with no zero-point terms. A learned potential proposed the structures, r²SCAN+rVV10 converged them, and any other method is a single point on those. This sort missed our check against the temperatures at which chlorosilanes begin to exchange Cl for F on fluoride powders, which tests only an order. Over 14 cases, the path's highest point over the free reagent in r²SCAN+rVV10 put 16 of 22 like pairs (73%) in the measured order, where the mark was 75% and chance gives 50%. No other reagent or sort of surface was tested. Si(CH₃)₄, which doesn't react, lay above SiCl₄ on 5 of the 5 fluorides that have both values, where the mark was 5 of 6. No single step's measured barrier was found. RPBE has no dispersion term, so can put a state that dispersion binds, as it does a large adsorbed molecule, far too high. The methods' agreement is therefore also counted without it. A value “on a cluster” is a hybrid's on the slab, corrected to the named method on a cluster that is cut from it, and so isn't independent of that hybrid's. A search with twice the effort and another seed led DFT to a highest saddle or a product over 0.1 eV lower in 8 of 28 repeated cases (by up to 1.19 eV), and to another sort of outcome in 3. On bare oxides alone, it found a lower one in 4 of 7. "}, {"for": ["Sn(acac)₂"], "about": "A model of a step in thermal atomic layer etching. Materials and reagents are varied systematically, so this pair needn't be a known or workable etch. A star marks what is bound to the surface. Each gas is the one written molecule, though some would condense or form dimers, as those of Al and Ga do strongly. Plane-wave PAW DFT on slabs in the DFT code, with no zero-point terms. A learned potential proposed the structures, r²SCAN+rVV10 converged them, and any other method is a single point on those. This sort missed our check against the temperatures at which chlorosilanes begin to exchange Cl for F on fluoride powders, which tests only an order. Over 14 cases, the path's highest point over the free reagent in r²SCAN+rVV10 put 16 of 22 like pairs (73%) in the measured order, where the mark was 75% and chance gives 50%. No other reagent or sort of surface was tested. Si(CH₃)₄, which doesn't react, lay above SiCl₄ on 5 of the 5 fluorides that have both values, where the mark was 5 of 6. No single step's measured barrier was found. RPBE has no dispersion term, so can put a state that dispersion binds, as it does a large adsorbed molecule, far too high. The methods' agreement is therefore also counted without it. A search with twice the effort and another seed led DFT to a highest saddle or a product over 0.1 eV lower in 8 of 28 repeated cases (by up to 1.19 eV), and to another sort of outcome in 3. On bare oxides alone, it found a lower one in 4 of 7. "}], "members": [{"member": "Hacac", "note": "F* + Hacac → acac* + HF. acac is acetylacetonate. Its own record lists a doubt.", "r²SCAN+rVV10": 0.61, "CCSD(T) on a cluster": 0.38, "HSE06-D3(BJ)": 0.48, "rev-vdW-DF2": 0.61, "RPBE": 1.38, "ωB97M-V": 0.42}, {"member": "Sn(acac)₂", "note": "F* + Sn(acac)₂ → acac* + SnF(acac). acac is acetylacetonate. The surface after is in the lowest form that was found with the ligand on that atom, and not the path's own. Its own record lists a doubt.", "r²SCAN+rVV10": 0.38, "rev-vdW-DF2": 0.35, "RPBE": 0.82, "HSE06-D3(BJ)": 0.26, "ωB97M-V": 0.26}], "agreement": {"margin": 0.03, "all methods but CCSD(T) on a cluster and RPBE": {"on_each_member's_sign": {"agree": 2, "disagree": 0}, "on_each_pair's_order": {"agree": 1, "disagree": 0}}, "all methods": {"on_each_member's_sign": {"agree": 2, "disagree": 0}, "on_each_pair's_order": {"agree": 1, "disagree": 0}}, "HSE06-D3(BJ) against r²SCAN+rVV10": {"on_each_member's_sign": {"agree": 2, "disagree": 0}, "on_each_pair's_order": {"agree": 1, "disagree": 0}, "mean_difference": -0.125, "mean_absolute_difference_as_percent_of_the_mean_size": 25.3, "mean_absolute_difference_in_changes_between_members_as_percent_of_their_mean_size": 4.3}, "rev-vdW-DF2 against r²SCAN+rVV10": {"on_each_member's_sign": {"agree": 2, "disagree": 0}, "on_each_pair's_order": {"agree": 1, "disagree": 0}, "mean_difference": -0.015, "mean_absolute_difference_as_percent_of_the_mean_size": 3.0, "mean_absolute_difference_in_changes_between_members_as_percent_of_their_mean_size": 13.0}, "ωB97M-V against r²SCAN+rVV10": {"on_each_member's_sign": {"agree": 2, "disagree": 0}, "on_each_pair's_order": {"agree": 1, "disagree": 0}, "mean_difference": -0.155, "mean_absolute_difference_as_percent_of_the_mean_size": 31.3, "mean_absolute_difference_in_changes_between_members_as_percent_of_their_mean_size": 30.4}, "RPBE against r²SCAN+rVV10": {"on_each_member's_sign": {"agree": 2, "disagree": 0}, "on_each_pair's_order": {"agree": 1, "disagree": 0}, "mean_difference": 0.605, "mean_absolute_difference_as_percent_of_the_mean_size": 122.2, "mean_absolute_difference_in_changes_between_members_as_percent_of_their_mean_size": 143.5}}}]}